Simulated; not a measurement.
{"formula": "Cs2SO4", "space_group": "Pnma", "property": "the electronic and static permittivities, Born charges and optical vibrations at Γ", "method": {"name": "the dielectric response, starting from the crystal as relaxed in r²SCAN+D4", "program": "our DFT code", "run_in": "r²SCAN+D4", "as_run": ["Our DFT code calculated the response to a field by perturbation theory in r²SCAN, and the vibrations at Γ from displacements in r²SCAN+D4, for the relaxed crystal."], "by_quantity": ["birefringence: r²SCAN, of the electrons alone, at long wavelengths; in size", "electronic permittivity: r²SCAN", "refractive index: r²SCAN, of the electrons alone, at long wavelengths"], "in_general": "Perturbation theory gives the electronic permittivity and, except in most magnets, the Born charges. Where it can't take the ground state's functional, another stands in. Harmonic vibrations give the ions' part. Against measurements, r²SCAN's electronic permittivity was typically 5% off (HSE06's 2%), at worst 31% high or 66% low, and the top frequency 3%. Across 120 crystals, r²SCAN's static permittivity was typically 4% off below 20, and 21% above. Our DFT code gives the electrons' response and force constants. A repeat uses VASP. Our own scripts take slopes where runs give only forces or Berry phases, impose symmetry and sum rules, find the modes, and apply Gonze and Lee's formulas."}, "notes": ["Our DFT code calculated the response to a field by perturbation theory in r²SCAN, and the vibrations at Γ from displacements in r²SCAN+D4, for the relaxed crystal."], "values": {"electronic_permittivity": "2.49 (in r²SCAN)", "static_permittivity": 6.5, "refractive_index": "1.578 (in r²SCAN)", "birefringence": "0.006 (in r²SCAN)", "lowest_optical_vibration_at_Γ_in_cm⁻¹": 40, "highest_vibration_at_Γ_without_the_longitudinal_shift_in_cm⁻¹": 1135, "highest_vibration_at_Γ_with_the_longitudinal_shift_in_cm⁻¹": 1154}, "structure": {"cell": {"a": 8.226, "b": 6.236, "c": 10.914}, "sites": [["Cs", "4c", 0.0127, 0.25, 0.1987], ["Cs", "4c", 0.3257, 0.25, 0.9084], ["S", "4c", 0.2586, 0.25, 0.5827], ["O", "4c", 0.2023, 0.25, 0.453], ["O", "4c", 0.4385, 0.25, 0.5882], ["O", "8d", 0.1942, 0.0554, 0.6449]], "relaxed_in": "r²SCAN+D4", "starting_structure": "a measured one from the Crystallography Open Database"}, "notes_on_the_results": {"notes": ["Electronic permittivity ε∞, with the ions held: 2.48 along a, 2.50 along b and 2.49 along c, with a mean of 2.49. Well below the gap and above the vibrations, the mean gives a refractive index of 1.578, and the birefringence is 0.006.", "Born charges in e, as means over directions: Cs1 +1.41, Cs2 +1.36, S +3.31, O1 −1.53 (principal values −2.30, −1.18 and −1.13), O2 −1.47 (principal values −2.25, −1.11 and −1.06), O3 −1.53 (principal values −2.34, −1.16 and −1.11).", "Static permittivity, with the ions free and the cell held: 6.21 along a, 6.79 along b and 6.41 along c, with a mean of 6.47. Of the 3.98 that the ions add to the mean, 0.90 comes from the vibration at 111 cm⁻¹ (kinetic energy 52% O, 25% Cs and 23% S), 0.80 from that at 101 cm⁻¹ (62% O, 23% Cs and 15% S) and 0.70 from that at 89 cm⁻¹ (74% O, 15% Cs and 11% S). The polar vibrations' mean frequency, weighted by what each adds and taken over inverse squares, is 108 cm⁻¹. That leaves out those under 71 cm⁻¹, which together add only 0.08.", "Optical vibrations at Γ, without the longitudinal shift, run from 40 to 1135 cm⁻¹, and number 81. The lowest one's kinetic energy is 79% Cs and 16% O, and the highest one's 54% O and 46% S. With the field that a long polar wave brings, the highest frequency in any direction is 1154 cm⁻¹."]}, "run_times": {"this_calculation": ["Our DFT code, r²SCAN+D4 finite-difference Γ-point phonons with their ground state (28 atoms, 24 k-points): 2.5 min on 16 vCPUs (AMD EPYC).", "Our DFT code, r²SCAN DFPT permittivity and Born charges with their ground state (28 atoms, 24 k-points, 24-point k-mesh for the density and further k-points of its own for the field's response): 13 s on 16 vCPUs (AMD EPYC).", "Together these used 43 vCPU-minutes."]}}